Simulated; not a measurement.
{"material": "amorphous SiO₂/largely crystalline HfO₂ with an oxide layer of 75% Ag and 25% Mo", "family": "dipole layers between amorphous silica and largely crystalline hafnia", "design": {"dopant": "Mo", "codopant": "Ag", "share": 75}, "added_cations_1e14_per_cm2": {"Ag": 5.44, "Mo": 1.81}, "method": "Learned potentials made this structure. NEP89 quenched the two films, and PET-MAD relaxed them, and then, with every mass set to 25 u, melted the middle of the stack at 5000 K, held it at 3200 K for 4.5 ps, cooled it to 1400 K in 9 ps and then to 100 K, and relaxed it. r²SCAN at 500 eV (PAW, Γ point, dipole correction) then relaxed it for up to 12 steps, towards 0.12 eV/Å. Atoms tagged 0 stayed where the potentials put them, and those tagged 2 moved as one body. The undoped stacks' and crystalline oxides' values were calculated beforehand in the DFT code, with the same PAW files. A threshold shift is the vacuum step of a blank, which is the same stack with a layer of HfO₂, less this stack's.", "check_against_measurements": "This method missed its check: for six elements, differences between mean shifts were 0.32 V off, where 0.25 was allowed and predicting no change gives 0.44. That supports a large change's direction, and not its size. The other quantities are unchecked. No measured shift was compared for Ag. No measured shift was compared for Mo.", "limits": "There is no silicon channel, gate metal or fixed charge, and the layer was put at the interface by hand. The potentials have no explicit long-range electrostatics. PET-MAD's energies favour large dipoles more than r²SCAN's do, so it probably exaggerates differences between layers. The slab's free faces can set its gap. The melt's height is fixed by an assumed volume for each oxide, which the added thickness mostly repeats.", "note": "This is one small glass. Its step scatters from glass to glass by 0.6 to 1.2 V, depending on the layer, so only the mean of many is a prediction. A state's shares are as the DFT code divides it among the atoms, and another division would give other shares.", "zero_of_the_shifts": "The blank only adds HfO₂ to HfO₂, which should shift nothing, yet its vacuum step lies 0.26 ± 0.05 V from that of the stack with no layer, for an unknown cause. So the zero of these shifts is unsure by about that much, and those from the blank were mostly more negative than the measured ones.", "threshold_shift_of_all_cells_V": {"mean": -0.892, "standard_error": 0.084, "cells": 124, "mean_from_the_stack_with_no_layer": -0.617}, "r2SCAN": {"vacuum_step_hafnia_less_silica_eV": -1.173, "slab_gap_eV": 2.177, "highest_filled_state_shares": {"Si": 0.02, "O": 0.33, "Hf": 0.0, "Ag": 0.65, "Mo": 0.0}, "lowest_empty_state_shares": {"Si": 0.01, "O": 0.39, "Hf": 0.04, "Ag": 0.0, "Mo": 0.56}, "threshold_shift_V": -0.848, "largest_force_left_eV_per_angstrom": 0.098, "dopants": {"Ag": {"effective_coordination_number": 2.58, "oxygen_bond_angstrom": 2.196, "share_of_its_oxygens_on_Si": 0.77, "share_of_its_oxygens_on_Hf": 0.23}, "Mo": {"effective_coordination_number": 4.19, "oxygen_bond_angstrom": 1.794, "share_of_its_oxygens_on_Si": 0.11, "share_of_its_oxygens_on_Hf": 0.78}}, "Si_O_Si_bridges": 43, "oxygens_on_one_Si": 10, "O_O_bonds": 0}, "structure_from_the_learned_potentials": {"cell_angstrom": [10.5, 10.5, 29.0], "elements": "Si O O Si O O Si O O O O O O O O O O O Si Si O Si O O O O Si Si O O Si O O Si Si O Si O Si Si O O O O Si Si O O O O O O O Si Si O O O Si Si Si O O Si O O O Si O O O Si O Hf Hf O Hf O O O Hf O O Hf O O O O O O Hf Hf Hf O O O O Hf O Hf Hf O O Hf Hf O O Hf O Hf Hf O Hf O Hf O Hf O O O O O Hf O O Hf O O O Hf O O O O O O O O O O O Hf O Hf O Ag Ag Ag O O O Mo Ag Ag O Mo O Ag O O O", "tags": "11011001011100100110111101100100010001010000011110010010001101101000101011122212211221222112121122221112122112222112111122112212112121122122111211111111111111111", "positions_angstrom": [[4.45, 9.63, 11.408], [3.417, 6.7, 9.819], [6.627, 9.704, 5.434], [1.079, 10.227, 13.149], [7.985, 3.238, 11.979], [6.718, 4.893, 7.628], [4.509, 2.993, 8.341], [5.91, 2.865, 9.143], [7.6, 8.615, 7.726], [3.683, 8.287, 11.873], [7.911, 5.974, 12.396], [9.066, 9.49, 9.938], [5.556, 5.339, 5.291], [1.045, 4.351, 5.952], [4.183, 9.684, 9.813], [8.348, 3.036, 8.291], [1.243, 9.675, 5.565], [7.154, 4.839, 10.195], [3.018, 6.874, 11.418], [0.204, 8.68, 6.342], [6.01, 9.57, 11.745], [9.736, 9.614, 15.571], [3.844, 0.545, 11.945], [10.406, 3.26, 10.872], [4.457, 6.346, 7.41], [10.323, 10.096, 14.136], [4.243, 4.426, 13.042], [7.862, 9.688, 6.511], [9.864, 2.401, 6.254], [9.273, 1.069, 11.794], [4.021, 10.445, 8.451], [7.293, 3.114, 5.843], [2.915, 6.08, 5.318], [0.836, 2.445, 9.787], [3.371, 5.82, 8.473], [4.822, 3.277, 6.762], [7.117, 3.914, 8.872], [0.592, 9.707, 11.668], [1.555, 5.878, 6.207], [7.2, 4.66, 11.866], [3.652, 4.265, 8.891], [3.831, 10.454, 5.33], [1.917, 5.953, 7.788], [3.85, 1.557, 8.54], [6.113, 4.17, 6.289], [2.805, 1.782, 11.993], [5.814, 4.322, 12.638], [9.978, 3.131, 13.607], [8.197, 9.108, 15.327], [1.891, 1.73, 6.183], [5.171, 9.845, 7.469], [2.26, 2.243, 10.534], [8.015, 0.734, 7.0], [0.844, 2.901, 6.688], [9.506, 2.693, 12.136], [9.223, 9.119, 5.833], [2.683, 10.059, 7.615], [0.941, 3.118, 8.301], [10.02, 0.028, 10.745], [9.194, 8.483, 8.641], [2.395, 0.167, 6.128], [3.793, 5.713, 12.212], [9.977, 0.278, 16.617], [8.362, 2.306, 6.82], [1.474, 6.737, 11.753], [4.749, 7.971, 5.412], [0.517, 7.113, 5.95], [4.431, 6.442, 5.796], [9.071, 6.932, 8.93], [0.293, 8.938, 7.949], [0.202, 0.96, 9.61], [5.069, 9.499, 5.87], [8.134, 8.722, 17.852], [9.234, 2.381, 19.168], [8.492, 7.158, 16.151], [3.738, 9.153, 21.89], [4.855, 7.405, 22.178], [6.22, 0.402, 23.651], [4.197, 7.286, 20.087], [3.736, 5.658, 21.89], [4.853, 0.404, 22.176], [0.85, 6.02, 19.143], [8.06, 3.984, 19.097], [7.519, 9.147, 23.279], [3.738, 2.156, 21.888], [2.17, 8.181, 18.531], [8.988, 5.651, 21.89], [6.264, 2.148, 21.692], [8.663, 0.398, 23.701], [0.709, 1.401, 19.108], [1.168, 6.882, 17.282], [2.27, 9.152, 23.283], [2.758, 5.814, 19.782], [3.414, 3.905, 23.702], [1.551, 1.269, 12.898], [10.312, 3.81, 20.131], [8.663, 3.896, 23.7], [4.853, 3.906, 22.176], [8.668, 7.399, 23.707], [7.515, 2.147, 23.277], [6.367, 9.297, 16.918], [1.13, 5.215, 16.065], [9.485, 6.162, 17.557], [2.267, 2.154, 23.278], [2.873, 4.053, 16.399], [0.971, 3.904, 23.652], [8.99, 9.147, 21.89], [3.822, 9.071, 19.178], [9.143, 5.716, 14.944], [10.107, 7.399, 22.182], [10.103, 3.899, 22.177], [1.018, 9.142, 21.699], [7.518, 5.648, 23.279], [8.955, 7.418, 20.142], [7.883, 9.151, 19.765], [3.419, 7.406, 23.709], [2.46, 2.118, 19.874], [9.939, 2.878, 17.305], [5.991, 9.322, 19.007], [6.514, 7.32, 16.373], [6.266, 9.145, 21.695], [6.226, 7.399, 23.652], [10.015, 3.947, 15.475], [3.014, 5.558, 17.791], [6.221, 3.902, 23.65], [2.267, 5.654, 23.282], [2.623, 2.616, 17.892], [1.014, 2.148, 21.694], [3.582, 0.461, 19.931], [1.02, 1.48, 17.055], [6.266, 5.649, 21.694], [2.72, 7.623, 15.853], [1.016, 5.648, 21.696], [6.648, 0.873, 16.81], [3.286, 3.941, 20.174], [3.414, 0.405, 23.701], [8.987, 2.146, 21.886], [2.364, 0.101, 16.25], [0.976, 7.398, 23.657], [0.972, 0.404, 23.652], [8.674, 0.471, 19.831], [9.314, 5.539, 19.436], [4.308, 9.245, 17.244], [10.104, 0.398, 22.177], [4.998, 3.348, 16.618], [10.227, 6.321, 13.079], [0.077, 6.541, 10.265], [6.833, 0.925, 12.621], [7.864, 3.382, 15.757], [5.89, 1.971, 14.338], [4.953, 9.41, 14.929], [6.366, 2.436, 15.923], [6.6, 7.11, 9.315], [5.125, 6.108, 15.466], [3.856, 4.628, 14.612], [3.281, 9.253, 15.473], [3.514, 3.058, 12.622], [6.963, 7.771, 12.087], [1.404, 2.816, 15.589], [2.311, 9.433, 13.842], [10.427, 8.186, 16.096]]}, "structure_after_r2SCAN": {"cell_angstrom": [10.5, 10.5, 29.0], "elements": "Si O O Si O O Si O O O O O O O O O O O Si Si O Si O O O O Si Si O O Si O O Si Si O Si O Si Si O O O O Si Si O O O O O O O Si Si O O O Si Si Si O O Si O O O Si O O O Si O Hf Hf O Hf O O O Hf O O Hf O O O O O O Hf Hf Hf O O O O Hf O Hf Hf O O Hf Hf O O Hf O Hf Hf O Hf O Hf O Hf O O O O O Hf O O Hf O O O Hf O O O O O O O O O O O Hf O Hf O Ag Ag Ag O O O Mo Ag Ag O Mo O Ag O O O", "tags": "11011001011100100110111101100100010001010000011110010010001101101000101011122212211221222112121122221112122112222112111122112212112121122122111211111111111111111", "positions_angstrom": [[4.601, 9.574, 11.341], [3.462, 6.712, 9.797], [6.627, 9.704, 5.434], [1.279, 10.118, 13.053], [8.167, 3.234, 11.97], [6.718, 4.893, 7.628], [4.509, 2.993, 8.341], [5.902, 2.887, 9.156], [7.6, 8.615, 7.726], [3.888, 8.221, 11.865], [8.102, 5.955, 12.377], [9.12, 9.49, 9.935], [5.556, 5.339, 5.291], [1.045, 4.351, 5.952], [4.153, 9.65, 9.791], [8.348, 3.036, 8.291], [1.243, 9.675, 5.565], [7.252, 4.822, 10.186], [3.142, 6.855, 11.404], [0.204, 8.68, 6.342], [6.188, 9.484, 11.517], [9.997, 9.466, 15.475], [4.057, 0.501, 11.911], [10.549, 3.221, 10.855], [4.457, 6.346, 7.41], [10.513, 9.949, 14.014], [4.41, 4.369, 12.945], [7.862, 9.688, 6.511], [9.864, 2.401, 6.254], [9.423, 1.02, 11.759], [4.021, 10.445, 8.451], [7.293, 3.114, 5.843], [2.915, 6.08, 5.318], [0.944, 2.398, 9.765], [3.371, 5.82, 8.473], [4.822, 3.277, 6.762], [7.117, 3.914, 8.872], [0.768, 9.662, 11.554], [1.555, 5.878, 6.207], [7.38, 4.648, 11.844], [3.652, 4.265, 8.891], [3.831, 10.454, 5.33], [1.917, 5.953, 7.788], [3.85, 1.557, 8.54], [6.113, 4.17, 6.289], [2.977, 1.709, 11.942], [5.977, 4.311, 12.575], [10.205, 2.994, 13.563], [8.451, 8.972, 15.245], [1.891, 1.73, 6.183], [5.171, 9.845, 7.469], [2.369, 2.163, 10.503], [8.015, 0.734, 7.0], [0.844, 2.901, 6.688], [9.658, 2.639, 12.106], [9.223, 9.119, 5.833], [2.683, 10.059, 7.615], [0.941, 3.118, 8.301], [10.151, -0.014, 10.694], [9.208, 8.474, 8.646], [2.395, 0.167, 6.128], [3.886, 5.634, 12.126], [10.294, 0.127, 16.512], [8.362, 2.306, 6.82], [1.593, 6.793, 11.751], [4.749, 7.971, 5.412], [0.517, 7.113, 5.95], [4.431, 6.442, 5.796], [9.082, 6.934, 8.964], [0.293, 8.938, 7.949], [0.298, 0.926, 9.549], [5.069, 9.499, 5.87], [8.453, 8.533, 17.729], [9.583, 2.223, 19.082], [8.784, 6.996, 16.042], [4.153, 9.002, 21.731], [5.27, 7.254, 22.02], [6.635, 0.251, 23.492], [4.624, 7.131, 19.939], [4.151, 5.507, 21.731], [5.268, 0.252, 22.017], [1.207, 5.823, 18.976], [8.419, 3.826, 19.024], [7.934, 8.996, 23.12], [4.153, 2.005, 21.729], [2.553, 7.937, 18.461], [9.403, 5.5, 21.732], [6.679, 1.996, 21.534], [9.078, 0.246, 23.542], [1.068, 1.225, 19.004], [1.483, 6.732, 17.149], [2.685, 9.001, 23.124], [3.139, 5.696, 19.614], [3.829, 3.754, 23.544], [1.751, 1.163, 12.857], [10.711, 3.651, 19.987], [9.078, 3.745, 23.541], [5.267, 3.755, 22.017], [9.082, 7.248, 23.548], [7.93, 1.996, 23.118], [6.682, 9.137, 16.794], [1.43, 5.059, 15.977], [9.796, 5.992, 17.427], [2.682, 2.003, 23.12], [3.171, 3.894, 16.283], [1.386, 3.753, 23.493], [9.404, 8.996, 21.731], [4.195, 8.91, 19.041], [9.434, 5.544, 14.841], [10.522, 7.248, 22.023], [10.518, 3.748, 22.018], [1.433, 8.991, 21.54], [7.933, 5.497, 23.12], [9.342, 7.264, 19.999], [8.237, 8.986, 19.636], [3.834, 7.255, 23.55], [2.837, 1.97, 19.733], [10.269, 2.717, 17.229], [6.332, 9.19, 18.874], [6.811, 7.151, 16.259], [6.681, 8.994, 21.536], [6.641, 7.248, 23.494], [10.309, 3.787, 15.417], [3.382, 5.397, 17.638], [6.636, 3.751, 23.492], [2.682, 5.503, 23.123], [2.959, 2.455, 17.761], [1.429, 1.996, 21.536], [3.945, 0.306, 19.788], [1.347, 1.317, 16.953], [6.68, 5.498, 21.535], [3.005, 7.475, 15.723], [1.43, 5.497, 21.538], [6.915, 0.704, 16.637], [3.64, 3.807, 20.016], [3.828, 0.254, 23.542], [9.402, 1.995, 21.728], [2.698, -0.04, 16.166], [1.391, 7.247, 23.499], [1.387, 0.253, 23.493], [9.013, 0.302, 19.704], [9.689, 5.375, 19.307], [4.629, 9.061, 17.097], [10.518, 0.247, 22.018], [5.289, 3.181, 16.464], [10.616, 6.196, 13.176], [0.088, 6.55, 10.339], [7.112, 0.683, 12.58], [8.179, 3.208, 15.701], [6.206, 1.874, 14.169], [5.209, 9.259, 14.74], [6.664, 2.282, 15.776], [6.6, 7.089, 9.308], [5.409, 5.944, 15.409], [4.08, 4.552, 14.522], [3.56, 9.108, 15.328], [3.678, 3.002, 12.54], [7.152, 7.726, 11.982], [1.695, 2.658, 15.483], [2.506, 9.32, 13.752], [10.704, 8.04, 15.976]]}, "run_times": ["melt and quench of 2 cells with the learned potential PET-MAD, 64 runs (161 atoms): 1,907 to 6,423 s each on 4 vCPUs (AMD EPYC, Intel Xeon).", "r²SCAN relaxation, 124 runs (161 atoms): 119 to 1,151 s each on 16 vCPUs (AMD EPYC, Intel Xeon).", "HSE06 single point, 4 runs (161 atoms): 482 to 932 s each on 16 vCPUs (AMD EPYC, Intel Xeon)."]}